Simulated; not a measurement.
{"formula": "CaMg15In4", "space_group": "P4/mmm", "property": "optical response and colour of a metal", "method": {"name": "r²SCAN", "program": "dft", "known_error": "In our tests on 21 metals, its reflectance near 633 nm missed the measured one by 4 percentage points in the median, but by 19 to 28 in copper, TiN and AuAl₂, and in an earlier test by 38 in VN."}, "notes": ["The spectrum is that of independent particles, without local fields or spin–orbit coupling. The free electrons' damping isn't calculated, but taken as 0.1 eV. The transitions between bands are smeared by 0.1 eV, and their lifetimes, which would smooth peaks and dips, are left out.", "A reflectance is a flat surface's at normal incidence, and the colour is that of its mirror reflection in daylight. They and ε are means over polarisations. The film is free-standing and has that mean ε, and the sunlight is AM1.5G. The sphere is far smaller than the wavelength, and a value for a range is a mean over photon energy.", "The lowest plasmon is taken as the first energy at which ε₁ rises through zero with an ε₂ under 2, or under 5 if that zero is sharp. The strongest peak of energy loss can lie far higher. Over 8 eV ε₁ often grazes zero, so the plasmon can be many eV wide, and another zero could have counted. Its energy hasn't been tested against measurement."], "structure": {"cell": {"a": 4.553, "c": 22.287}, "sites": [["Ca", "1a", 0, 0, 0], ["Mg", "1c", 0.5, 0.5, 0], ["Mg", "2e", 0, 0.5, 0.5], ["Mg", "2h", 0.5, 0.5, 0.2093], ["Mg", "2h", 0.5, 0.5, 0.4024], ["Mg", "4i", 0, 0.5, 0.1112], ["Mg", "4i", 0, 0.5, 0.3049], ["In", "2g", 0, 0, 0.2055], ["In", "2g", 0, 0, 0.4022]], "relaxed_in": "r²SCAN", "starting_structure": "a calculated one from the Alexandria database"}, "values": {"unscreened_plasma_energy_of_free_electrons_eV": 5.56, "least_unscreened_plasma_energy_over_polarisations_eV": 4.66, "polarisation_of_plasmon_and_onset": "across c", "lowest_plasmon_eV": 11.14, "interband_onset_eV": null, "reflectance_percent": {"450 nm": 84, "550 nm": 83, "633 nm": 84, "650 nm": 84}, "permittivity_at_633_nm": {"ε1": -28, "ε2": 17}, "interband_ε2": {"0.5 eV": 165, "0.75 eV": 84, "1 eV": 51, "1.25 eV": 45, "1.5 eV": 36, "2 eV": 15, "3 eV": 5.0, "5 eV": 1.1}, "plasmonic_quality_−ε1/ε2_at_633_nm": 1.7, "colour_CIELAB": {"L*": 93, "a*": 0, "b*": -1, "C*": 1}, "sunlight_absorbed_by_an_opaque_piece_percent": 16, "daylight_through_a_10_nm_film_percent": 19, "width_of_hyperbolic_range_eV": 0.0, "absorption_of_a_small_sphere_in_water_um2_per_um3": {"400 to 700 nm": 7.4, "700 to 1350 nm": 1.9}, "mean_interband_ε2_from_800_to_2500_nm": 67}, "ground_state": {"method": "r²SCAN", "program": "dft", "energy_above_hull_meV_per_atom": 47, "magnetic_order": "none"}, "notes_on_the_results": {"notes": ["The free electrons' plasma energy is 5.56 eV (6.0 across c and 4.7 along c). The plasmon is given for light polarised across c, where the crystal conducts best. With the transitions between bands, the lowest plasmon lies at 11.14 eV, where that polarisation's ε₁ rises through zero and ε₂, with the free electrons' part, is 0.08.", "For light polarised across c, the ε₂ of the transitions between bands is already over 1 at 0.3 eV, the lowest energy that is looked at, so no onset is given. A clear window, in which it stays under 1 just above the plasmon, is looked for only where the plasmon lies under 5 eV.", "The absorption of a small sphere of it in water has no strong, clear peak between 0.5 and 5 eV, but rises to 263 μm² per μm³ by 5 eV. The sphere's plasmon needs ε₁ near −3.5 and a small ε₂."]}, "run_times": {"this_property": ["r²SCAN single point with independent-particle optics (20 atoms, 128 k-points, 64-point k-mesh for the optics, 246 bands, k·p interpolation between the k-points): 5.7 min on 4 vCPUs (Intel Xeon)."]}}